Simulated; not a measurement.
{"formula": "AuS3Br", "space_group": "P1", "property": "Bader charges", "method": {"name": "r²SCAN+rVV10, with Bader's analysis of the density", "program": "our DFT code", "known_error": "In our tests on over 100 crystals, our DFT code's and VASP's mean charges of an element differed by 0.01 e in the median, and by about 0.3 e at most, in perchlorates, where our DFT code's match a calculation with all the electrons."}, "notes": ["A Bader charge is not an oxidation state: in a salt it's usually smaller, and in an alloy it also counts how the atoms share the space.", "Our own script averages the atoms' charges, and gives any maximum of the density on a bond between two like atoms of a non-metal or metalloid to those atoms.", "The values leave out spin–orbit coupling.", "The remaining notes are on the crystal's structure and ground state.", "In our tests on compounds of Rh, Ir, Pd, Pt or Au with oxygen or a halogen, the gap in r²SCAN+rVV10 was typically 30 to 50% narrower than HSE06's, which may itself be too wide."], "caution": "The crystal's structure or ground state is in some doubt; see the notes after the results.", "structure": {"cell": {"a": 4.336, "b": 5.295, "c": 6.086, "alpha": 82.78, "beta": 73.31, "gamma": 74.83}, "sites": [["Au", "1a", 0, 0, 0], ["S", "1a", 0.425, 0.587, 0.5558], ["S", "1a", 0.6543, 0.8698, 0.5556], ["S", "1a", 0.942, 0.6994, 0.7911], ["Br", "1a", 0.1841, 0.266, 0.2095]], "relaxed_in": "r²SCAN+rVV10", "starting_structure": "a calculated one from the Alexandria database"}, "values": {"mean_charges_e": {"Au": 0.23, "S": 0.05, "Br": -0.4}, "mean_basin_volumes_Å3": {"Au": 28.5, "S": 22.4, "Br": 33.5}}, "ground_state": {"method": "r²SCAN+rVV10", "program": "our DFT code", "energy_above_hull_meV_per_atom": 86, "magnetic_order": "none"}, "notes_on_the_results": {"notes": ["The remaining notes are on the crystal's structure and ground state.", "The crystal's relaxation moved far from the starting structure."]}, "run_times": {"this_property": ["Our DFT code, r²SCAN+rVV10 single point with Bader charges (5 atoms, 315 k-points): 43 s on 4 vCPUs (Intel Xeon)."]}}